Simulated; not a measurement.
{"title": "The binding of W–O pairs in Al", "host": {"structure": "face-centred cubic", "space_group": "Fm-3m (225)", "sites_in_the_supercell": 108, "its_shortest_side_Å": 12.0}, "method": "Plane-wave PAW DFT in VASP 6.6.1, at 0 K and with no zero-point energy, in one periodic supercell of the ideal crystal. The learned potential PET-MAD proposed starts, and r²SCAN relaxed them. PBEsol and RPBE are single points on those structures, scaled to each one's own volume, and might themselves prefer others. r²SCAN is corrected to a denser k-mesh, on which the other two ran self-consistently. All three share r²SCAN's correction for elastic images. Relaxations were at a fixed lattice, at 420 eV on a 2×2×2 shifted mesh. The pairs' began shaken, and any symmetry that they nearly ended with was then made exact. The guests' values are from final single points at 500 eV, on a 4×4×4 shifted mesh in r²SCAN, with Gaussian smearing of 0.2 eV extrapolated to none. The denser mesh is 6×6×6 shifted, with r²SCAN's density held, so VASP warns of its stress and forces, which aren't used. For the binding at 2.18, 3.44, 4.31 and 5.23 Å, the pair and its lone guests were relaxed further, on forces corrected to those final settings, wherever that lowered them. The potential relaxed 35 placings of the pair, and r²SCAN 4 of those: the nearest few, and the potential's lowest. So a lower form, or a bound one further apart, can have been missed. Sites are compared without the correction for images, with a replaced atom going to the bulk. Alone, W was first relaxed without spin, and then given a starting moment in the final point. No lone moment over 0.15 μB lasted, and the pairs ran without spin. A run with spin began with a few cycles of PBEsol+U, which aren't meant to converge, so that its moments started full. No value has a U.", "definitions": "A binding energy is the total energy of the two lone guests' cells, less that of the pair's cell and the perfect one, so it's positive where they attract. It's corrected for each cell's elastic energy with its periodic images, by point dipoles in an anisotropic continuum, from r²SCAN's stresses and stiffness in all three methods. Each guest is on the site that r²SCAN found lowest for it alone, of those listed as tried, and may shift in a pair. Only the lowest place of each sort is given, and another, such as a second kind of void, can lie within 0.03 eV. The host lacks only the atoms that the guests replace. No further vacancy, antisite or third guest takes part, and nothing precipitates, though any of those may lie far lower. Spins are collinear, with no spin–orbit coupling. A relaxation volume is that by which the free crystal would swell, and a moment is that in the atom's own sphere. A guest's neighbours are the host's atoms up to 0.35 Å beyond its nearest. A lone guest's offset of under 0.1 Å from its site may only be left from a shaken start.", "lab_check": "Pairs of a substitutional and an interstitial guest missed our mark against measurements. For O with Ti, V and Ta in Nb, r²SCAN binds too weakly by 0.19, 0.14 and 0.24 eV (27, 25 and 80%), so its mean error is 37% of their mean binding, where the mark was 30%. The signs and the order are right. Those measurements (Lauf and Altstetter, Acta Metall. 27, 1979) rest on a model of trapping in alloys of a few per cent. No other host, and no interstitial but O, was checked.", "known_errors": "The cell's size is probably the largest error. Going from 108 to 256 atoms moved r²SCAN's binding energy of the closest pair by 0.004 eV (2%) for Al–Al in Cu and 0.005 (10%) for Cu–Cu in Al, but by 0.08 (48%) for Ti–O in Al, whose greatest fell by 0.06 (60%). So one of under about 0.1 eV may be the cell's, even where the methods agree. Relaxing at the coarser settings can leave 0.02 eV, which is 20% of a weak binding of 0.1 eV. In five cases, denser meshes moved r²SCAN's by up to 0.024 eV (at most 14% of a case's largest), and the other two methods', with the shared correction, by up to 0.04 (at most 42%). In two, a higher cutoff with harder datasets moved them by up to 0.008 eV (5%). Those tests moved a lone guest's relaxation volume by up to 1.3 Å³ (20%). A harder search with the same potential, from another seed, found no lower pair in 6 of 6 cases. All these tests were in Al or Cu, but for one of the self-consistent mesh in Mo. Halving the smearing moves a binding energy by 0.005 eV on average (5% of a weak one), and by up to 0.025. No second code has repeated these values.", "host's_volume_per_atom_Å³": {"r²SCAN": 15.85, "PBEsol": 16.19, "RPBE": 16.76}, "lone_guests_in_r²SCAN": {"W": {"site": "in place of Al", "neighbours_Å": "12 Al at 2.76", "off_its_site_Å": 0.0, "Bader_charge": -4.07, "moment_μB": 0.0, "relaxation_volume_Å³": -3.4, "principal_elastic_dipoles_eV": [-1.9, -1.9, -1.9]}, "O": {"site": "between the sites", "other_sites_tried_eV_above_it": {"off-centre in a vacancy of Al": 0.64}, "neighbours_Å": "4 Al at 1.86", "Bader_charge": -1.86, "relaxation_volume_Å³": 8.7, "principal_elastic_dipoles_eV": [5.0, 5.0, 5.0]}}, "pairs": [{"distance_Å": 2.18, "binding_energy_eV": {"r²SCAN": -0.805, "PBEsol": -0.743, "RPBE": -0.736}, "of_which_the_corrections_eV": {"for_images": -0.002, "r²SCAN's_to_the_densest_mesh": 0.086}, "r²SCAN": {"shared_neighbours": 0, "change_in_relaxation_volume_Å³": 3.1, "host's_largest_move_Å": 0.14, "W": {"neighbours_Å": "3 Al at 2.64, 6 Al at 2.77", "off_its_site_Å": 0.24, "Bader_charge": -3.1}, "O": {"neighbours_Å": "3 Al at 1.81", "Bader_charge": -1.75}}}, {"distance_Å": 3.44, "binding_energy_eV": {"r²SCAN": 0.012, "PBEsol": 0.005, "RPBE": -0.001}, "of_which_the_corrections_eV": {"for_images": -0.005, "r²SCAN's_to_the_densest_mesh": 0.057}, "r²SCAN": {"shared_neighbours": 2, "host's_largest_move_Å": 0.18, "W": {"neighbours_Å": "2 Al at 2.74, 3 Al at 2.75, 2 Al at 2.77, 4 Al at 2.78, 1 Al at 2.79", "off_its_site_Å": 0.06, "Bader_charge": -3.97}, "O": {"neighbours_Å": "1 Al at 1.83, 1 Al at 1.86, 2 Al at 1.87", "Bader_charge": -1.86}}}, {"distance_Å": 4.31, "binding_energy_eV": {"r²SCAN": 0.048, "PBEsol": 0.043, "RPBE": 0.038}, "of_which_the_corrections_eV": {"for_images": -0.005, "r²SCAN's_to_the_densest_mesh": 0.073}, "r²SCAN": {"shared_neighbours": 1, "host's_largest_move_Å": 0.17, "W": {"neighbours_Å": "1 Al at 2.69, 3 Al at 2.76, 4 Al at 2.77, 4 Al at 2.78", "off_its_site_Å": 0.01, "Bader_charge": -4.0}, "O": {"neighbours_Å": "1 Al at 1.86, 2 Al at 1.87, 1 Al at 1.88", "Bader_charge": -1.86}}}, {"distance_Å": 5.23, "binding_energy_eV": {"r²SCAN": 0.044, "PBEsol": 0.044, "RPBE": 0.041}, "of_which_the_corrections_eV": {"for_images": -0.006, "r²SCAN's_to_the_densest_mesh": 0.052}, "r²SCAN": {"shared_neighbours": 0, "host's_largest_move_Å": 0.15, "W": {"neighbours_Å": "9 Al at 2.76, 3 Al at 2.77", "off_its_site_Å": 0.02, "Bader_charge": -4.05}, "O": {"neighbours_Å": "1 Al at 1.85, 3 Al at 1.87", "Bader_charge": -1.86}}}], "greatest_binding_energy_of_these_eV": {"r²SCAN": 0.048, "PBEsol": 0.044, "RPBE": 0.041}, "the_methods'_agreement": {"the_closest_form": "repels in r²SCAN, PBEsol and RPBE", "each_method's_lowest_form": "attracts in r²SCAN, PBEsol and RPBE", "methods_that_prefer_another_form_than_r²SCAN's_by_over_0.02_eV": "none"}, "pairing_constant": {"about": "The number of pairs over the product of the lone guests' numbers, all three counted per host atom, in a dilute solution at equilibrium. It's summed over the listed forms that bind, each by its number of orientations, and has no vibrational or magnetic entropy, so it's good only to an order of magnitude at best. It's less sure where a lone guest rattles on its site, as F does in Cu, whose 24 orientations could as well count as one. The guests may not move fast enough to reach it.", "log10_at_100_°C": {"r²SCAN": 1.9, "PBEsol": 1.9, "RPBE": 1.7}, "log10_at_400_°C": {"r²SCAN": 1.7, "PBEsol": 1.7, "RPBE": 1.5}}, "atoms_near_r²SCAN's_lowest_pair_Å": "W 0.00 0.00 0.00; O -2.96 -1.01 -2.96; Al -1.90 0.10 -1.90; Al -1.89 -2.07 -4.06; Al -4.06 -2.07 -1.89; Al -4.06 0.05 -4.06; Al 1.95 -0.01 1.95; Al 1.96 1.95 0.00; Al 0.00 1.95 1.96; Al 1.95 -1.96 0.00; Al 0.00 -1.96 1.95; Al -1.96 0.00 1.97; Al 1.97 0.00 -1.96; Al -1.96 -1.97 0.02; Al 0.02 -1.97 -1.96; Al -1.95 1.98 0.03; Al 0.03 1.98 -1.95; Al -1.98 -4.00 -1.98; Al -1.97 1.99 -3.98; Al -3.98 1.99 -1.97; Al -4.03 -0.01 0.02; Al 0.02 -0.01 -4.03; Al -3.98 -4.01 -3.98; Al -2.00 -0.01 -6.00; Al -6.00 -0.01 -2.00; Al -3.99 -2.01 -6.00; Al -6.00 -2.01 -3.99", "doubts": ["Some of these results are doubtful; see the notes after them."], "notes_on_the_results": {"doubts": ["At 3.44, 4.31 and 5.23 Å, the correction to the densest mesh is over half the size of r²SCAN's binding energy, and a denser one could change it again. The methods share that mesh, so their agreement doesn't test it."]}, "run_times": ["a reference's energy against its size, by r²SCAN in VASP (1 atoms): 53 s on 32 vCPUs (AMD EPYC).", "a reference's energy against its size, by PBEsol in VASP (1 atoms): 31 s on 32 vCPUs (AMD EPYC).", "a reference's energy against its size, by RPBE in VASP (1 atoms): 35 s on 32 vCPUs (AMD EPYC).", "a relaxation by r²SCAN at the quick settings, in VASP, 17 runs (108 to 109 atoms): 159 to 1,334 s each on 32 vCPUs (AMD EPYC, Intel Xeon).", "the strained host, for its stiffness, by r²SCAN in VASP, 6 runs (1 atoms): 191 to 357 s each on 32 vCPUs (AMD EPYC).", "tests of the perfect cell for a distortion and a moment, by r²SCAN in VASP (108 atoms): 1,274 s on 32 vCPUs (AMD EPYC).", "a single point by r²SCAN at the final settings, and on a denser mesh with its density held, in VASP, 14 runs (108 to 109 atoms): 702 to 3,713 s each on 32 vCPUs (AMD EPYC, Intel Xeon).", "a search with the learned potential PET-MAD, 6 runs: 48 to 205 s each on 8 vCPUs (AMD EPYC, Intel Xeon).", "a single point by PBEsol at the final settings, in VASP, 9 runs (108 to 109 atoms): 220 to 2,350 s each on 32 vCPUs (AMD EPYC, Intel Xeon).", "a single point by RPBE at the final settings, in VASP, 9 runs (108 to 109 atoms): 331 to 3,081 s each on 32 vCPUs (AMD EPYC, Intel Xeon)."]}